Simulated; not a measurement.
{"formula": "GaS", "space_group": "P-6m2", "property": "lattice thermal conductivity", "of": {"temperature_K": 300}, "method": {"name": "the phonons' Boltzmann equation with three-phonon, four-phonon and isotope scattering, and wave-like tunnelling between branches, on forces from r²SCAN+rVV10", "program": "The DFT code, phono3py 4.13 and FourPhonon 1.3, with our own scripts for the force constants", "known_error": "In our test of r²SCAN+rVV10 near 300 K on 14 crystals of layers or chains, and none of molecules, it was typically a factor of 1.4 from the measured value, and mostly too high."}, "notes": ["The conductivity is a mean over directions, for the perfect lattice as it is at 0 K, whether or not that survives to this temperature.", "The force constants were fitted to the forces in 108 randomly displaced supercells, with Born charges found by perturbation theory with r²SCAN.", "Across weak bonds the value is the least sure: in three layered crystals, other random supercells moved it by 11 to 24%, and the ratio of the best direction to the worst by up to 37%.", "The strongest bonds set the cubic forces' share, which says little of a loosely held atom.", "The carriers' medians are weighted by the heat that each mode carries, and that of the free path needn't be the product of the other two. These medians follow whichever modes still carry the heat, so more scattering can raise them.", "The carriers' speed along a direction is only its part that way, and the figures that name no direction are of the mean.", "Branches are counted from the lowest at each wavevector.", "The phonons' mesh has 1,445 wavevectors, and a listed mode's share of the heat is that of all its equivalent wavevectors together. The modes nearest Γ also stand for the longer waves that the mesh misses, so their shares, and those of the lowest frequencies, depend on the mesh.", "The grains' walls are taken to scatter every phonon. The values by axis within one grain include tunnelling.", "An element's sites are numbered in the order in which the structure lists them.", "Wavevectors q are in the reciprocal axes of the conventional cell.", "The remaining notes are on the crystal's structure and ground state.", "The gap in r²SCAN+rVV10 is typically 20 to 30% too narrow, by our tests."], "values": {"conductivity_W_per_m_K": 28, "conductivity_by_axis_W_per_m_K": {"a": 41, "b": 41, "c": 2.3}, "isotopically_pure_conductivity_W_per_m_K": 30, "conductivity_in_100_nm_grains_W_per_m_K": 12, "conductivity_by_axis_within_one_100_nm_grain_W_per_m_K": {"a": 18, "b": 18, "c": 0.97}, "frequency_below_which_heat_is_carried_in_100_nm_grains_cm-1": {"50%": 85, "90%": 145}, "percent_of_heat_by_the_lowest_three_branches_in_100_nm_grains": 30, "lattice_thermal_diffusivity_mm2_per_s": 16, "isochoric_heat_capacity_MJ_per_m3_K": 1.72, "heat_carriers": {"median_free_path_nm": 150, "median_speed_km_per_s": 2.6, "median_lifetime_ps": 46, "percent_of_heat_capacity_that_carries_half_the_heat": 2.9}, "heat_carriers_along_the_best_direction": {"median_speed_km_per_s": 2.2, "median_lifetime_ps": 46, "percent_of_heat_capacity_that_carries_half_the_heat": 2.0}, "heat_carriers_along_the_worst_direction": {"median_speed_km_per_s": 1.3, "median_lifetime_ps": 67, "percent_of_heat_capacity_that_carries_half_the_heat": 0.24}, "frequency_below_which_heat_is_carried_cm-1": {"50%": 70, "90%": 130}, "percent_of_heat_by_frequency_cm-1": {"0 to 40": 23, "40 to 60": 17, "60 to 80": 18, "80 to 100": 17, "100 to 120": 10, "120 to 140": 9, "140 to 160": 4, "over 160": 2}, "percent_of_heat_by_branch": {"1": 12, "2": 13, "3": 11, "4": 15, "5": 14, "6": 11, "7 to 24": 25}, "modes_that_carry_the_most_heat": [{"branch": 4, "at": "q = (1/17, 0, 1/5)", "equivalent_wavevectors": 12, "frequency_cm-1": 36, "speed_km_per_s": 5.3, "lifetime_ps": 92, "percent_of_heat": 3.1}, {"branch": 2, "at": "q = (1/17, 0, 1/5)", "equivalent_wavevectors": 12, "frequency_cm-1": 22, "speed_km_per_s": 3.1, "lifetime_ps": 220, "percent_of_heat": 2.6}, {"branch": 2, "at": "q = (1/17, 0, 0)", "equivalent_wavevectors": 6, "frequency_cm-1": 21, "speed_km_per_s": 3.2, "lifetime_ps": 340, "percent_of_heat": 2.6}, {"branch": 4, "at": "q = (1/17, 0, 0)", "equivalent_wavevectors": 6, "frequency_cm-1": 36, "speed_km_per_s": 5.5, "lifetime_ps": 110, "percent_of_heat": 2.3}, {"branch": 5, "at": "q = (1/17, 0, 2/5)", "equivalent_wavevectors": 12, "frequency_cm-1": 39, "speed_km_per_s": 4.9, "lifetime_ps": 76, "percent_of_heat": 1.9}, {"branch": 5, "at": "q = (1/17, 1/17, 1/5)", "equivalent_wavevectors": 12, "frequency_cm-1": 59, "speed_km_per_s": 4.6, "lifetime_ps": 60, "percent_of_heat": 1.3}, {"branch": 5, "at": "q = (2/17, 1/17, 1/5)", "equivalent_wavevectors": 24, "frequency_cm-1": 83, "speed_km_per_s": 3.4, "lifetime_ps": 47, "percent_of_heat": 1.1}, {"branch": 5, "at": "q = (2/17, 1/17, 2/5)", "equivalent_wavevectors": 24, "frequency_cm-1": 83, "speed_km_per_s": 3.4, "lifetime_ps": 50, "percent_of_heat": 1.1}], "heat_capacity_weighted_anharmonic_linewidth_percent_of_frequency": 0.47, "cubic_forces_at_classical_thermal_displacements_percent_of_harmonic": 16, "four_phonon_percent_of_heat_carrying_phonons_scattering": 11, "tunnelling_percent_of_conductivity": 0}, "measured": ["Measured on GaS (P63/mmc): thermal conductivity 10 W/(m K) (single crystal, in the basal plane, 295 K, steady-state heat flow)."], "structure": {"cell": {"a": 3.58, "c": 15.522}, "sites": [["Ga", "2g", 0, 0, 0.0785], ["Ga", "2h", "1/3", "2/3", 0.4215], ["S", "2g", 0, 0, 0.3525], ["S", "2i", "2/3", "1/3", 0.1475]], "relaxed_in": "r²SCAN+rVV10", "starting_structure": "a calculated one from the Alexandria database"}, "ground_state": {"method": "r²SCAN+rVV10", "program": "dft", "energy_above_hull_meV_per_atom": 0, "magnetic_order": "none"}, "notes_on_the_results": {"notes": ["The conductivity would be 15% higher without four-phonon scattering, and 14% lower in the relaxation-time approximation.", "Our own correction for the longest sound waves, which phono3py's mesh samples poorly, gives 6% of the conductivity.", "By the fitted force constants, the lowest optical mode at Γ is 23 cm⁻¹, moving the atoms mostly perpendicular to c, with 69% of its kinetic energy on Ga (35% on Ga2 and 35% on Ga1) and 31% on S (15% on S2 and 15% on S1); and the lowest mode of the waves that double the cell, at A, is 16 cm⁻¹, moving the atoms mostly perpendicular to c, with 69% of its kinetic energy on Ga (69% on Ga2) and 31% on S (31% on S1). Under 40 cm⁻¹ the fit can be off by tens of cm⁻¹, and can hide a weak instability. A mode can be low because its atoms are heavy, so these shares needn't show which atom is held most loosely.", "A separate calculation of its harmonic spectrum, by frozen waves, found no imaginary mode at its own wavevectors."]}, "run_times": {"this_property": ["Drawing of randomly displaced supercells: 1 s on 4 vCPUs (Intel Xeon).", "r²SCAN+rVV10 single point, 78 runs: from 4 s (40 atoms, 6 k-points) to 14 s (40 atoms, 24 k-points) on 16 vCPUs (AMD EPYC), summing to 10 min.", "r²SCAN+rVV10 single point, 34 runs: from 7 s (24 atoms, 10 k-points) to 22 s (40 atoms, 5 k-points) on 4 vCPUs (AMD EPYC), summing to 7.9 min.", "r²SCAN DFPT permittivity and Born charges with their ground state (8 atoms, 128 k-points, further k-points of its own for the field's response): 19 s on 16 vCPUs (AMD EPYC).", "phono3py and FourPhonon, phonon Boltzmann transport with three-phonon scattering and randomly sampled four-phonon processes, after a fit of force constants to given forces (8 atoms, 1,445 three-phonon q-points): 3.4 min on 16 vCPUs (AMD EPYC).", "Together these used 4.3 vCPU-hours."]}}